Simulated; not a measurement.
{"formula": "(NHXeSF5)(AsF6)", "space_group": "P-1", "property": "electric field gradients and quadrupole couplings", "method": {"name": "r²SCAN+rVV10", "program": "dft", "known_error": "In our tests on 74 crystals, 83 quadrupole couplings of various elements lay typically 10% from the measured ones, and within 25% four times in five, though small ones can be far off."}, "notes": ["The gradients are for atoms at rest. Vzz is the tensor's principal value of largest size. A coupling is the size of eQVzz/h, for the isotope's tabulated quadrupole moment Q (Stone, IAEA, INDC(NDS)-0833, 2021). A site's number counts its element's sites in the structure's order.", "Spin–orbit coupling is left out, which can move the gradients at and beside Xe. In our tests it moved some heavy elements' by next to nothing, and Bi's in Bi₂Se₃ by over half.", "Our tests had no ²H, and no ¹⁴N in a molecule. Where water or a CH₃, NH₃ or NH₄ group turns, a measured coupling is an average, and can be far smaller.", "The remaining notes are on the crystal's structure and ground state.", "In a crystal of molecules, the gap in r²SCAN+rVV10 was typically 35 to 45% narrower than by G₀W₀ in our tests."], "caution": "Some of these results are doubtful; see the notes after them.", "structure": {"cell": {"a": 5.26, "b": 6.991, "c": 11.558, "alpha": 87.66, "beta": 83.33, "gamma": 86.41}, "sites": [["As", "2i", 0.1186, 0.2359, 0.3336], ["N", "2i", 0.4763, 0.3411, 0.7896], ["H", "2i", 0.4435, 0.488, 0.7855], ["Xe", "2i", 0.3903, 0.2649, 0.6275], ["S", "2i", 0.2728, 0.254, 0.9091], ["F", "2i", 0.0171, 0.3096, 0.851], ["F", "2i", 0.1137, 0.002, 0.2922], ["F", "2i", 0.0953, 0.809, 0.5442], ["F", "2i", 0.1303, 0.6891, 0.7458], ["F", "2i", 0.1036, 0.1781, 0.0203], ["F", "2i", 0.1416, 0.4682, 0.3791], ["F", "2i", 0.2604, 0.4612, 0.9621], ["F", "2i", 0.2894, 0.0488, 0.8556], ["F", "2i", 0.3741, 0.1637, 0.4184], ["F", "2i", 0.3457, 0.2812, 0.2163], ["F", "2i", 0.4787, 0.8014, 0.0293]], "relaxed_in": "r²SCAN+rVV10", "starting_structure": "a measured one from the Crystallography Open Database"}, "values": {"sites": {"As": {"Vzz_1e21_V_per_m2": 3.24, "asymmetry": 0.11, "Vzz_axis": "towards a neighbouring F", "isotope": "75As", "quadrupole_coupling_size_MHz": 24.3, "highest_NQR_line_MHz": 12.2}, "N": {"Vzz_1e21_V_per_m2": -13.0, "asymmetry": 0.86, "isotope": "14N", "quadrupole_coupling_size_MHz": 6.44, "highest_NQR_line_MHz": 6.21}, "H": {"Vzz_1e21_V_per_m2": 2.97, "asymmetry": 0.21, "isotope": "2H", "quadrupole_coupling_size_MHz": 0.205, "highest_NQR_line_MHz": 0.164}, "Xe": {"Vzz_1e21_V_per_m2": 181, "asymmetry": 0.06, "isotope": "131Xe", "quadrupole_coupling_size_MHz": 498, "highest_NQR_line_MHz": 249}, "S": {"Vzz_1e21_V_per_m2": -4.83, "asymmetry": 0.11, "isotope": "33S", "quadrupole_coupling_size_MHz": 8.1, "highest_NQR_line_MHz": 4.06}, "F1": {"Vzz_1e21_V_per_m2": 27.4, "asymmetry": 0.03}, "F2": {"Vzz_1e21_V_per_m2": 20.2, "asymmetry": 0.05}, "F3": {"Vzz_1e21_V_per_m2": 19.9, "asymmetry": 0.03}, "F4": {"Vzz_1e21_V_per_m2": 19.9, "asymmetry": 0.05}, "F5": {"Vzz_1e21_V_per_m2": 29.0, "asymmetry": 0.03}, "F6": {"Vzz_1e21_V_per_m2": 19.2, "asymmetry": 0.05}, "F7": {"Vzz_1e21_V_per_m2": 27.4, "asymmetry": 0.07}, "F8": {"Vzz_1e21_V_per_m2": 27.5, "asymmetry": 0.05}, "F9": {"Vzz_1e21_V_per_m2": 17.1, "asymmetry": 0.29}, "F10": {"Vzz_1e21_V_per_m2": 19.9, "asymmetry": 0.04}, "F11": {"Vzz_1e21_V_per_m2": 28.2, "asymmetry": 0.03}}}, "ground_state": {"method": "r²SCAN+rVV10", "program": "dft", "energy_above_hull_meV_per_atom": 211, "magnetic_order": "none"}, "notes_on_the_results": {"notes": ["By Löwdin's projections, As's p orbital along the axis of Vzz holds 0.56 electrons, and the two across it 0.56 each on average. These counts move charge from anions to cations, so they compare only between sites with like neighbours, and to about 0.03 electron. In our tests an imbalance of under 0.2 electron followed the gradient poorly.", "Where the asymmetry is near 1, Vzz's sign and axis say little.", "The remaining notes are on the crystal's structure and ground state.", "Its volume ends 5% smaller than in the measured structure from which it began. The calculation leaves out thermal and zero-point expansion."]}, "run_times": {"this_property": ["r²SCAN+rVV10 single point with electric field gradients (32 atoms, 108 k-points): 18 s on 16 vCPUs (AMD EPYC).", "r²SCAN+rVV10 single point (32 atoms, 108 k-points): 36 s on 16 vCPUs (AMD EPYC).", "Together these used 14 vCPU-minutes."]}}